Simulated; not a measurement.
{"fragment": "CHCHCHCHCHCHCHCH", "formula": "C8H8", "face": "Cu(111)", "about": "Part of a network of reactions for the thermal atomic layer deposition of Cu on itself. The slab was cut from the crystal at rev-vdW-DF2's lattice (a = 3.608 Å), and is 6.2 Å thick, with its lowest 50% of atoms held. In rev-vdW-DF2's tests of this slab with Cl, CO and an adatom, a finer k-mesh than the energies' moved an energy of adsorption by up to 0.02 eV (1.4%), a wider cell (where the site was the same) by 0.03 eV (2.2%), and more held layers by 0.04 eV (3.0%), where the percentages are of those energies' mean size.", "method": "Plane-wave PAW DFT. rev-vdW-DF2 made the structures and vibrations, from starts that learned potentials proposed, and r²SCAN+rVV10, optB88-vdW and RPBE are single points on those structures. optB88-vdW is close kin to rev-vdW-DF2, so their agreement shows little, and RPBE has no dispersion, so it binds large fragments too weakly. A star marks what is adsorbed. Each fragment is alone in its cell on a clean face, where a film that grows is crowded and rough. Energies are electronic, with no zero-point energy unless they say so. The slab is Cu64, with its lowest 32 atoms held, in a cell of 0.90 nm² by 22.5 Å, with a dipole correction. Its k-mesh is 2×2 shifted for structures and 4×4 shifted for energies, which are extrapolated from a Gaussian smearing of 0.2 eV. Each energy had a search for lower electronic states. rev-vdW-DF2's also tested for a magnet, and the other methods have spin only where it found one. Free molecules and solids were relaxed in rev-vdW-DF2 too, in cells and meshes of their own, and each method has one cutoff for them and the slab. Atoms count as bonded within 1.22 times the sum of their covalent radii plus 0.1 Å, and hollows of different stacking aren't told apart. Wavenumbers are with the slab held still, so by the reduced mass the stretch of a bond to one of its atoms is too low, by up to about half where that atom is much the lighter.", "search": "The learned potential PET-MAD relaxed 112 starts, which were made by docking it at random sites. It then tried 96 changes to the lowest. Another learned potential relaxed 144 more starts. DFT relaxed 4 of the proposed structures.", "known_errors": ["Against 9 binding energies of H, O and small molecules on Ru, Rh and Ir, derived from measurements, the mean absolute error was 0.33 eV (29% of the mean size) in rev-vdW-DF2, 0.49 (43%) in r²SCAN+rVV10, 0.33 (29%) in optB88-vdW and 0.29 (25%) in RPBE. In rev-vdW-DF2, all of them were too strong. RPBE's error is mostly that of NH₃ and two alkanes, which it binds too weakly or not at all. In rev-vdW-DF2, 7 differences between them of over 0.2 eV (0.61 on average) were 25% off, and 100% had the right sign. So rev-vdW-DF2 missed our pass mark (0.2 eV and 25%, with differences under 50% off and 85% right in sign). Trends between faces are barely tested. No measured case had a halogen, a precursor or a large ligand, or was on Mo or a compound.", "A random 75 early fragments were searched again, about three times as hard and from another seed. In rev-vdW-DF2 that found a state over 0.1 eV lower (3% of a mean formation energy) in 6 of them, by at most 0.8 eV. The larger ones among them had had about 50 to 65 starts on PET-MAD, where later ones have 112."], "first_starts_that_became_something_else_on_PET-MAD": {"cyclo[CH(CHCH)CHCHCHCHCH]*": 8, "cyclo[CH(CHCHCH)CHCHCHCH]*": 6, "cyclo[CH(CH)CHCHCHCHCHCH]*": 3, "cyclo[CH(CHCHCHCH)CHCHCH]*": 1, "others": 2}, "formation_energy_eV": {"reaction": "8 CH4(g) → CHCHCHCHCHCHCHCH* + 12 H2(g)", "rev-vdW-DF2": 9.91, "r²SCAN+rVV10": 10.34, "optB88-vdW": 9.95, "RPBE": 12.92, "range": "3.01 eV, 28% of their mean size (0.43 eV without RPBE)", "signs": "agree"}, "in_rev-vdW-DF2": {"bonded": "C to 3 Cu (×2); C to 1 Cu (×6)", "bonds_to_the_slab_Å": {"C1–Cu(s)": [1.99, 2.17, 2.25], "C3–Cu(s)": [2.26], "C5–Cu(s)": [2.29], "C7–Cu(s)": [2.15], "C9–Cu(s)": [2.24], "C11–Cu(s)": [2.27], "C13–Cu(s)": [2.31], "C15–Cu(s)": [2.01, 2.13, 2.22]}, "own_bonds_Å": {"C1–C3": 1.4, "C3–C5": 1.45, "C5–C7": 1.41, "C7–C9": 1.44, "C9–C11": 1.41, "C11–C13": 1.45, "C13–C15": 1.4}, "bader_charge_e": -1.05, "bader_charges_e": {"C1": -0.38, "C3": -0.07, "C5": -0.09, "C7": -0.1, "C9": -0.09, "C11": -0.09, "C13": -0.07, "C15": -0.4}, "work_function_eV": {"clean": 5.02, "with_it": 3.94}, "d_band_centre_of_the_bonded_atoms_when_clean_eV": -2.44, "largest_move_of_a_slab_atom_Å": 0.13, "wavenumbers_cm-1": "92 110 148 187 208 212 257 286 312 330 357 380 413 427 476 643 688 702 737 774 817 849 870 877 901 909 979 1076 1117 1147 1185 1212 1218 1245 1254 1375 1389 1406 1432 1477 2822 2843 2956 2979 3009 3015 3035 3048", "poses_and_their_eV_above_it_on_the_structures_mesh": [["C to 3 Cu (×2); C to 1 Cu (×6)", 0.0], ["C to 3 Cu; C to 1 Cu (×4); C to 2 Cu", 0.07], ["C to 3 Cu; C to 1 Cu (×5); C to 2 Cu", 0.18], ["C to 3 Cu (×2); C to 1 Cu (×4)", 0.23]], "structure_Å": "C1 0.00 0.00 1.59; H2 -0.03 1.01 2.05; C3 -0.86 -0.89 2.25; H4 -1.59 -0.50 2.97; C5 -0.78 -2.33 2.18; H6 -1.68 -2.90 2.45; C7 0.45 -3.02 2.09; H8 1.36 -2.43 2.18; C9 0.56 -4.46 2.17; H10 -0.37 -5.01 2.37; C11 1.76 -5.19 2.26; H12 1.65 -6.22 2.62; C13 3.10 -4.65 2.27; H14 3.76 -5.12 3.01; C15 3.57 -3.55 1.55; H16 4.52 -3.17 1.99; Cu(s) -1.46 -0.59 0.09; Cu(s) 1.19 -0.55 0.10; Cu(s) -0.12 1.58 0.00; Cu(s) -0.17 -2.85 0.04; Cu(s) 1.10 -5.10 0.09; Cu(s) 3.72 -5.09 0.09; Cu(s) 4.99 -2.83 0.00; Cu(s) 2.49 -2.76 0.06"}, "run_times": ["a search for a fragment's poses with the learned potential PET-MAD (80 atoms): 1,096 s on 16 vCPUs (Intel Xeon).", "relaxations with a learned potential, and not DFT (80 atoms): 23 s on one shared H100.", "rev-vdW-DF2 relaxation of a slab, 5 runs (64 to 80 atoms): 33 to 434 s each on 16 vCPUs (AMD EPYC, Intel Xeon).", "rev-vdW-DF2 single point on a slab, with a search for lower electronic states, 4 runs (64 to 80 atoms): 61 to 503 s each on 16 vCPUs (AMD EPYC, Intel Xeon).", "r²SCAN+rVV10 single point on a slab, with a search for lower electronic states, 2 runs (64 to 80 atoms): 156 to 254 s each on 16 vCPUs (AMD EPYC).", "optB88-vdW single point on a slab, with a search for lower electronic states, 2 runs (64 to 80 atoms): 47 to 51 s each on 16 vCPUs (AMD EPYC).", "RPBE single point on a slab, with a search for lower electronic states, 2 runs (64 to 80 atoms): 42 to 107 s each on 16 vCPUs (AMD EPYC, Intel Xeon).", "rev-vdW-DF2 force constants of an adsorbate by finite differences in the DFT code, 3 runs (80 atoms): 324 to 1,200 s each on 16 vCPUs (AMD EPYC, Intel Xeon)."]}